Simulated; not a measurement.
{"formula": "FeZnAl2", "space_group": "P4/mmm", "property": "electric field gradients and quadrupole couplings", "method": {"name": "r²SCAN", "program": "dft", "known_error": "In our tests on 74 crystals, none a known magnet or with a U, 83 quadrupole couplings lay typically 10% from the measured ones, but small ones can be far off, and in four salts with nearly degenerate d orbitals Fe's Mössbauer splittings were mostly 1.6 to 3 times too large."}, "notes": ["The gradients are for atoms at rest. Vzz is the tensor's principal value of largest size. A coupling is the size of eQVzz/h, for the isotope's tabulated quadrupole moment Q (Stone, IAEA, INDC(NDS)-0833, 2021).", "The gradients are those of the magnetic state, whose order, uneven filling of the orbitals or slight distortion can give a site a gradient or an asymmetry that the structure's symmetry forbids. Where it makes a site's atoms differ, the largest is given. An NQR line leaves out the hyperfine field of that order, which would split it.", "The remaining notes are on the crystal's structure and ground state.", "r²SCAN puts the magnetic metals Cr, Fe and Co too low in energy beside many of their compounds, so one that has been made can seem unstable, most of all where that element is among its competing phases.", "r²SCAN can give a metal moments that are too large, or that the real one lacks, and can choose the wrong order."], "caution": "Some of these results are doubtful; see the notes after them.", "structure": {"cell": {"a": 2.999, "c": 5.867}, "sites": [["Fe", "1a", 0, 0, 0], ["Zn", "1b", 0, 0, 0.5], ["Al", "2h", 0.5, 0.5, 0.2256]], "relaxed_in": "r²SCAN", "starting_structure": "a calculated one from the Alexandria database"}, "values": {"sites": {"Fe": {"Vzz_1e21_V_per_m2": 0.82, "asymmetry": 0.0}, "Zn": {"Vzz_1e21_V_per_m2": -3.32, "asymmetry": 0.0, "isotope": "67Zn", "quadrupole_coupling_size_MHz": 9.8, "highest_NQR_line_MHz": 2.94}, "Al": {"Vzz_1e21_V_per_m2": 0.28, "asymmetry": 0.0, "Vzz_axis": "along c (towards a neighbouring Al)", "isotope": "27Al", "quadrupole_coupling_size_MHz": 0.987, "highest_NQR_line_MHz": 0.296}}}, "ground_state": {"method": "r²SCAN", "program": "dft", "energy_above_hull_meV_per_atom": 72, "magnetic_order": "antiferromagnetic"}, "notes_on_the_results": {"notes": ["By Löwdin's projections, Al's p orbital along the axis of Vzz holds 0.89 electrons, and the two across it 0.86 each on average. These counts move charge from anions to cations, so they compare only between sites with like neighbours, and to about 0.03 electron. In our tests an imbalance of under 0.2 electron followed the gradient poorly.", "At Fe and Zn, a coarser mesh of k-points may change the gradient by up to a quarter, or by 0.04 × 10²¹ V/m² where it is small."]}, "run_times": {"this_property": ["r²SCAN single point with electric field gradients, 2 runs (8 atoms, spin-polarised): 37 s (1,694 k-points) and 45 s (3,872 k-points) on 16 vCPUs.", "r²SCAN single point (8 atoms, 810 k-points, spin-polarised): 39 s on 4 vCPUs (AMD EPYC).", "Together these used 24 vCPU-minutes."]}}